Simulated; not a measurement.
{"material": "amorphous Si₅₄Al₄₆ oxynitride with 45% N", "family": "silicate glasses and oxynitrides", "design": {"base": "Si", "second": "Al", "second_percent": 46, "third": null, "third_percent": 0, "fourth": null, "fourth_percent": 0, "nitrogen": 45}, "nominal_atomic_percent": {"Al": 18.81, "N": 26.59, "O": 32.5, "Si": 22.09}, "method": "One cell of this glass, which learned potentials quenched from the melt and DFT then relaxed. One cell's values scatter about the glass's. Springs kept the hot anions from pairing. So fast a quench leaves more disorder than a real glass has, and the composition may really crystallise or unmix. VASP then calculated the cells in r²SCAN+rVV10 at one k-point, without spin. A cell counts as relaxed if no force is over 0.15 eV/Å. A learned potential proposes how the ions follow a strain or a field, and directions in which it slides are pinned. That can leave one cell's modulus a fifth too high. The moduli are Voigt's averages, an upper bound. Neighbours are counted within 1.32 times the cation's usual distance to its three nearest anions, and their means are over the cations. The mean bond length averages each kind of bond's median. The formation energy is from the elements' crystals and molecules, whose runs had their own cutoff and k-meshes, with no correction. The electrons' responses are plain r²SCAN's. The spectrum is of independent electrons on a finer mesh, with the empty bands raised by HSE06's shift. Tauc's line is fitted where α is 30,000 to 200,000 per cm, and no gap is given where it ends well below the cells' lowest transitions. The index is at 633 nm, from ε∞ in a finite field, with that spectrum's dispersion.", "check_against_measurements": {"summary": "Against measurements on dense films and bulk glasses of oxides and oxynitrides, this method's mean error, and its root-mean-square error in a change, were: density 1% low and 5% (45 cases); Young's modulus 18% low and 21% (29 cases); index 1% high and 3% (34 cases); dielectric constant κ 3% low and 37% (76 cases); Tauc gap 13% low and 23% (31 cases, and 1 with no value). Over amorphous materials of all sorts, they were 1% high and 2% for 50 bond lengths, and 1% high and 13% for 53 coordination numbers. No formation energy or thermal conductivity was compared.", "properties": {"density": {"bar": "met", "least_change_taken_as_resolved": "12%"}, "Young's modulus": {"bar": "missed, with an error in a change of 21% (23% among films), against a bar of 11% and 64% for predicting no change", "least_change_taken_as_resolved": "26%"}, "refractive index": {"bar": "missed, with an error in a change of 4.1% among films, against a bar of 3.5% and 19% for predicting no change", "least_change_taken_as_resolved": "7%"}, "dielectric constant κ": {"bar": "missed, with an error in a change of 37% (45% among films), against a bar of 15% and 90% for predicting no change", "least_change_taken_as_resolved": "45%"}, "Tauc gap": {"bar": "missed, with an error in a change of 23%, against a bar of 9% and 39% for predicting no change", "least_change_taken_as_resolved": "26%"}, "mean bond length": {"bar": "missed, with an error in a change of 2.7% among films, against a bar of 2% and 22% for predicting no change", "least_change_taken_as_resolved": "4%"}, "mean coordination number": {"bar": "missed, with an error in a change of 13% (15% among films), against a bar of 10% and 69% for predicting no change", "least_change_taken_as_resolved": "17%"}}}, "atoms_in_the_cell": {"Al": 18, "N": 26, "O": 32, "Si": 22}, "density_g_per_cm3": 3.071, "youngs_modulus_gpa": 181.274, "mean_coordination": 4.2, "mean_bond_length_angstrom": 1.778, "formation_energy_ev_per_atom": -2.149, "static_dielectric_constant": 10.07, "refractive_index": 1.839, "tauc_gap_ev": 4.978, "bulk_modulus_gpa": 123.573, "shear_modulus_gpa": 72.191, "electronic_dielectric_constant": 3.307, "hse06_gap_between_levels_at_gamma_ev": 4.627, "failures": [], "structure_from_the_learned_potential": {"cubic_cell_side_angstrom": 10.241, "positions_angstrom": {"Al": [[5.947, 6.273, 1.485], [6.34, 7.447, 8.823], [4.439, 3.857, 10.002], [4.408, 8.424, 1.206], [8.238, 5.818, 3.632], [7.988, 6.57, 6.521], [2.804, 1.368, 8.128], [1.346, 0.224, 3.804], [5.801, 1.135, 8.675], [6.366, 8.373, 4.011], [0.932, 5.557, 6.59], [0.371, 0.188, 6.536], [9.293, 9.545, 9.492], [5.274, 9.413, 6.552], [3.224, 7.843, 4.759], [6.841, 4.317, 9.167], [7.05, 3.176, 1.471], [3.068, 2.609, 2.526]], "N": [[6.072, 0.616, 0.218], [4.31, 0.068, 8.037], [8.434, 9.325, 1.014], [3.122, 2.689, 6.92], [2.69, 3.382, 4.228], [2.49, 7.929, 8.991], [7.448, 5.991, 8.517], [1.609, 6.816, 1.151], [3.269, 5.242, 9.624], [5.94, 4.57, 0.644], [7.435, 9.024, 8.953], [0.108, 8.245, 2.937], [6.933, 0.735, 7.183], [5.987, 7.875, 0.408], [2.225, 6.417, 4.018], [10.003, 5.572, 2.88], [0.804, 9.498, 0.559], [5.407, 3.127, 8.48], [7.931, 9.411, 3.935], [3.537, 9.943, 0.767], [2.87, 9.427, 3.876], [0.651, 3.857, 6.102], [2.849, 4.417, 1.974], [9.663, 6.164, 7.327], [6.904, 8.246, 6.532], [4.529, 1.386, 2.785]], "O": [[4.009, 2.388, 0.605], [5.373, 9.919, 4.887], [7.486, 1.711, 2.346], [10.054, 3.222, 1.058], [0.245, 9.387, 5.128], [5.003, 7.229, 4.826], [9.951, 7.686, 9.484], [8.01, 4.398, 2.345], [9.274, 5.489, 0.154], [9.833, 1.597, 7.006], [1.4, 1.309, 5.226], [9.423, 1.059, 9.648], [4.743, 4.997, 3.772], [6.91, 6.828, 2.927], [2.484, 6.041, 7.092], [9.404, 9.448, 7.523], [9.977, 3.528, 8.672], [4.139, 6.707, 1.627], [7.839, 3.077, 10.039], [9.838, 0.538, 2.903], [8.064, 3.348, 6.859], [5.753, 2.625, 5.812], [5.249, 9.017, 2.697], [4.824, 4.92, 6.402], [7.089, 5.518, 5.195], [3.536, 8.516, 6.434], [8.118, 1.708, 4.823], [1.983, 1.482, 9.661], [1.797, 10.168, 7.565], [1.841, 1.274, 2.158], [8.914, 7.075, 4.903], [4.788, 7.021, 8.164]], "Si": [[9.341, 8.538, 4.314], [9.708, 3.16, 7.096], [2.926, 5.724, 0.965], [3.061, 4.896, 3.607], [5.44, 5.634, 5.079], [9.145, 6.246, 8.939], [8.198, 0.817, 3.462], [1.962, 2.834, 5.606], [1.232, 7.927, 10.166], [6.933, 9.347, 0.311], [9.491, 4.676, 1.566], [4.677, 0.97, 1.118], [3.037, 9.123, 7.871], [2.042, 0.484, 0.691], [4.36, 10.17, 3.603], [7.25, 2.078, 6.141], [9.438, 2.602, 9.897], [4.71, 3.34, 6.871], [9.818, 9.425, 1.835], [3.307, 6.44, 8.423], [0.966, 6.756, 2.791], [7.761, 9.482, 7.372]]}}, "structure_relaxed_by_dft": {"cubic_cell_side_angstrom": 10.23, "positions_angstrom": {"Al": [[5.938, 6.259, 1.487], [6.334, 7.429, 8.832], [4.423, 3.848, 9.993], [4.407, 8.413, 1.221], [8.228, 5.804, 3.63], [7.976, 6.567, 6.509], [2.801, 1.372, 8.122], [1.347, 0.231, 3.807], [5.788, 1.137, 8.664], [6.363, 8.364, 4.008], [0.923, 5.563, 6.559], [0.376, 0.196, 6.534], [9.275, 9.534, 9.477], [5.285, 9.412, 6.555], [3.22, 7.834, 4.768], [6.833, 4.301, 9.147], [7.035, 3.173, 1.466], [3.074, 2.606, 2.508]], "N": [[6.072, 0.618, 0.214], [4.306, 0.076, 8.025], [8.434, 9.311, 1.005], [3.111, 2.687, 6.906], [2.684, 3.374, 4.214], [2.485, 7.914, 8.974], [7.437, 5.975, 8.51], [1.593, 6.803, 1.145], [3.246, 5.223, 9.598], [5.932, 4.561, 0.636], [7.427, 8.996, 8.94], [0.122, 8.25, 2.938], [6.915, 0.729, 7.175], [5.984, 7.863, 0.42], [2.224, 6.41, 4.009], [9.989, 5.566, 2.886], [0.81, 9.486, 0.554], [5.396, 3.119, 8.467], [7.925, 9.405, 3.92], [3.54, 9.928, 0.761], [2.868, 9.419, 3.882], [0.635, 3.858, 6.075], [2.85, 4.408, 1.964], [9.65, 6.159, 7.316], [6.903, 8.236, 6.503], [4.529, 1.385, 2.792]], "O": [[4.012, 2.385, 0.62], [5.373, 9.908, 4.894], [7.47, 1.711, 2.342], [10.051, 3.218, 1.063], [0.239, 9.378, 5.135], [5.003, 7.222, 4.817], [9.938, 7.675, 9.466], [7.995, 4.386, 2.352], [9.264, 5.487, 0.165], [9.813, 1.6, 7.005], [1.386, 1.31, 5.232], [9.42, 1.055, 9.643], [4.741, 4.988, 3.757], [6.901, 6.82, 2.929], [2.48, 6.041, 7.059], [9.399, 9.448, 7.521], [9.983, 3.533, 8.666], [4.124, 6.694, 1.61], [7.836, 3.073, 10.027], [9.829, 0.546, 2.907], [8.043, 3.345, 6.873], [5.742, 2.628, 5.797], [5.247, 9.016, 2.699], [4.805, 4.917, 6.386], [7.083, 5.502, 5.19], [3.551, 8.502, 6.434], [8.112, 1.717, 4.821], [1.976, 1.489, 9.651], [1.8, 10.158, 7.557], [1.842, 1.272, 2.159], [8.903, 7.069, 4.892], [4.79, 7.0, 8.17]], "Si": [[9.332, 8.533, 4.309], [9.696, 3.165, 7.089], [2.908, 5.714, 0.952], [3.055, 4.887, 3.597], [5.434, 5.627, 5.066], [9.131, 6.231, 8.928], [8.19, 0.823, 3.46], [1.952, 2.838, 5.593], [1.228, 7.917, 10.149], [6.93, 9.331, 0.313], [9.482, 4.668, 1.575], [4.683, 0.963, 1.129], [3.04, 9.114, 7.865], [2.043, 0.484, 0.689], [4.356, 10.163, 3.614], [7.238, 2.074, 6.139], [9.439, 2.6, 9.889], [4.697, 3.336, 6.858], [9.813, 9.422, 1.829], [3.299, 6.426, 8.402], [0.963, 6.75, 2.791], [7.754, 9.465, 7.362]]}}, "run_times": ["melt and quench on the learned potential PET-MAD-S 1.6 (with VASP's single points, to correct its pressure), 6 runs (98 to 100 atoms): 5,853 to 6,246 s each on 4 vCPUs (AMD EPYC).", "r²SCAN+rVV10 relaxation in VASP, 6 runs (98 to 100 atoms): 224 to 401 s each on 16 vCPUs (AMD EPYC, Intel Xeon).", "r²SCAN response to a field in VASP, 4 runs (98 to 100 atoms): 450 to 994 s each on 16 vCPUs (AMD EPYC, Intel Xeon).", "r²SCAN+rVV10 force constants in VASP, 4 runs (98 to 100 atoms): 346 to 1,353 s each on 16 vCPUs (AMD EPYC).", "r²SCAN+rVV10 elastic constants in VASP, 6 runs (98 to 100 atoms): 608 to 893 s each on 16 vCPUs (AMD EPYC, Intel Xeon).", "HSE06 levels in VASP, 4 runs (98 to 100 atoms): 66 to 132 s each on 16 vCPUs (AMD EPYC, Intel Xeon).", "r²SCAN optical spectrum in VASP, 4 runs (98 to 100 atoms): 368 to 443 s each on 16 vCPUs (AMD EPYC, Intel Xeon)."]}